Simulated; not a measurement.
{"step": "CHCHCHCH* → CHCHCCH* + H*", "face": "hexagonal MoSi₂(10-11)", "about": "Part of a network of reactions for the thermal atomic layer deposition of MoSi2 on itself. The slab was cut from the crystal at rev-vdW-DF2's lattice (a = 4.612, c = 6.600 Å), and is 6.8 Å thick, with its lowest 45% of atoms held and Si outermost. In rev-vdW-DF2 it had the lowest surface energy, by only 0.7%, of 24 endings of 6 low-index faces that aren't polar, each in its smallest cell, at chemical potentials midway between those of the film's equilibria with its two neighbouring solids. In rev-vdW-DF2's tests of this slab with Cl, CO and an adatom, a finer k-mesh than the energies' moved an energy of adsorption by up to 0.02 eV (1.5%), a wider cell (where the site was the same) by 0.02 eV (1.3%), and more held layers by 0.03 eV (2.0%), where the percentages are of those energies' mean size. The solid MoSi2 of a cycle's reactions is the usual form, against which this one's static energy is +0.028 eV an atom in rev-vdW-DF2. The film is taken to be this form of the crystal, though it may grow in another, or be amorphous.", "method": "Plane-wave PAW DFT in our DFT code. rev-vdW-DF2 made the structures and vibrations, from starts that learned potentials proposed, and r²SCAN+rVV10, optB88-vdW and RPBE are single points on those structures. optB88-vdW is close kin to rev-vdW-DF2, so their agreement shows little, and RPBE has no dispersion, so it binds large fragments too weakly. A star marks what is adsorbed. Each fragment is alone in its cell on a clean face, where a film that grows is crowded and rough. Energies are electronic, with no zero-point energy unless they say so. The slab is Mo18Si42, with its lowest 27 atoms held, in a cell of 1.07 nm² by 22.5 Å, with a dipole correction. Its k-mesh is 2×2 shifted for structures and 3×3 for energies, which are extrapolated from a Gaussian smearing of 0.2 eV. Each energy had a search for lower electronic states. rev-vdW-DF2's also tested for a magnet, and the other methods have spin only where it found one. Wavenumbers are with the slab held still, so by the reduced mass the stretch of a bond to one of its atoms is too low, by up to about half where that atom is much the lighter. Reactants and products are each at their lowest found, and apart, from runs that aren't among those timed here. Atoms count as bonded within 1.22 times the sum of their covalent radii plus 0.1 Å, and hollows of different stacking aren't told apart.", "search": "The learned potential PET-MAD began 18 scans and 40 guesses with the bonds half made, and refined the lowest, which it also tried at 24 other places. Another learned potential climbed from 32 copies of the lowest tops. DFT tried 2 of the lowest paths, and a lower one may exist. Moves between sites and conformers are taken to be faster than the step. One calculator jumped between all these structures, which is the likely cause of any warning on its trajectory's energy.", "known_errors": ["Against 15 barriers of small molecules on Ru, Rh, Ir and NiAl, derived from measurements (three are those of functionals that match molecular beams, one of them RPBE), the mean absolute error was 0.41 eV (46% of the mean size) in rev-vdW-DF2, 0.50 (55%) in r²SCAN+rVV10, 0.35 (39%) in optB88-vdW and 0.16 (18%) in RPBE. On average rev-vdW-DF2 put the 7 from the gas 0.56 eV (77%) too low, the 5 splittings on the surface 0.29 eV (31%) too low and the 3 recombinations 0.28 eV (22%) too high. In rev-vdW-DF2, 29 differences between them of over 0.2 eV (0.87 on average) were 58% off, and 86% had the right sign. So rev-vdW-DF2 missed our pass mark (0.2 eV and 25%, with differences under 50% off and 85% right in sign). RPBE met it. Trends between faces are barely tested. No measured case had a halogen, a precursor or a large ligand, or was on Mo or a silicide.", "A random 162 steps were searched again on PET-MAD alone, about three times as hard and from another seed. In rev-vdW-DF2 its top was over 0.1 eV lower (about 14% of a typical barrier) in 24, and that much higher in 11. Only 10 of the lower ones were converged saddles that lead to the products, and those were at most 0.5 eV lower.", "As a test of the program alone, VASP made r²SCAN+rVV10 single points on the same structures for 1099 steps of smaller fragments without spin. Its barriers differed from our DFT code's by a mean 0.004 eV (0.6% of their mean size), and by at most 0.03."], "outcome": "The top is a saddle that was converged on DFT's forces, with a negative curvature along its mode. DFT relaxations from its two sides gave the structures before and after it. Those could stop at 0.05 eV/Å, so either may be a shelf and no true minimum.", "top_above_the_reactants_eV": {"rev-vdW-DF2": 0.83, "r²SCAN+rVV10": 0.81, "optB88-vdW": 0.9, "RPBE": 0.85, "range": "0.09 eV, 11% of their mean size (0.09 eV without RPBE)"}, "reaction_energy_eV": {"rev-vdW-DF2": -0.34, "r²SCAN+rVV10": -0.47, "optB88-vdW": -0.34, "RPBE": -0.29, "range": "0.18 eV, 50% of their mean size (0.13 eV without RPBE)", "signs": "agree"}, "rates": {"about": "By transition-state theory, at kT/h over the highest in free energy of the top and the two sides, with no tunnelling, diffusion or count of equivalent paths. Where two fragments meet, a constant is per site, and is to be multiplied by both coverages. The adsorbate's atoms vibrate harmonically on a rigid slab, with imaginary modes and those under 50 cm⁻¹ raised to that, which understates the entropy of what is loosely bound.", "°C": [200, 300, 400], "forward": {"rev-vdW-DF2_zero_point_change_to_the_top_eV": -0.18, "rev-vdW-DF2_prefactor_over_the_top_at_300_°C_per_s": "1.2e+13", "log10_rate_constant_per_s": {"rev-vdW-DF2": [6.1, 7.4, 8.3], "r²SCAN+rVV10": [6.3, 7.6, 8.4], "optB88-vdW": [5.3, 6.7, 7.8], "RPBE": [5.8, 7.1, 8.1], "range": [1.0, 0.9, 0.6], "range_without_RPBE": [1.0, 0.9, 0.6]}}, "backward": {"rev-vdW-DF2_zero_point_change_to_the_top_eV": -0.08, "rev-vdW-DF2_prefactor_over_the_top_at_300_°C_per_s": "1.2e+13", "log10_rate_constant_per_s": {"rev-vdW-DF2": [1.4, 3.5, 5.0], "r²SCAN+rVV10": [0.3, 2.6, 4.2], "optB88-vdW": [0.7, 2.9, 4.5], "RPBE": [1.7, 3.7, 5.2], "range": [1.4, 1.1, 1.0], "range_without_RPBE": [1.1, 0.9, 0.8]}}}, "in_rev-vdW-DF2": {"apart": {"CHCHCHCH*": "C to 1 Mo and 1 Si; C to 1 Mo; C to 1 Si; C to 2 Si", "CHCHCCH*": "C to 2 Si; C to 1 Mo and 1 Si (×2); C to 1 Mo", "H*": "H to 1 Mo and 1 Si"}, "along_the_path": {"before": {"eV_against_the_top_on_the_structures_mesh": -0.8, "parting_C5–H6_Å": 1.11, "bonded": "C to 1 Mo and 1 Si (×2); C to 1 Mo; C to 2 Si"}, "top": {"eV_against_the_top_on_the_structures_mesh": 0.0, "parting_C5–H6_Å": 1.62, "bonded": "C to 1 Mo and 1 Si (×2); C to 1 Mo; H to 1 Si; C to 2 Si"}, "after": {"eV_against_the_top_on_the_structures_mesh": -0.55, "parting_C5–H6_Å": 2.88, "bonded": "C to 1 Mo and 1 Si (×2); C to 1 Mo; H to 1 Si; C to 2 Si"}}, "at_the_top": {"bonds_to_the_slab_Å": {"C1–Si(s)": [1.86], "C1–Mo(s)": [2.42], "C3–Mo(s)": [2.37], "C5–Si(s)": [2.03], "C5–Mo(s)": [2.42], "H6–Si(s)": [1.75], "C7–Si(s)": [1.88, 1.98]}, "own_bonds_Å": {"C1–H2": 1.1, "C1–C3": 1.4, "C3–H4": 1.1, "C3–C5": 1.43, "C5–C7": 1.49, "C7–H8": 1.1}, "bader_charge_e": -2.86, "bader_charges_e": {"C1": -0.85, "H2": 0.04, "C3": -0.09, "H4": 0.04, "C5": -0.64, "H6": -0.21, "C7": -1.2, "H8": 0.05}, "work_function_eV": {"clean": 5.07, "with_it": 4.38}, "d_band_centre_of_the_bonded_atoms_when_clean_eV": -0.1, "largest_move_of_a_slab_atom_Å": 0.55, "wavenumbers_cm-1": "1135i 242 281 328 386 427 467 542 620 676 728 788 812 894 976 1051 1092 1124 1222 1299 1426 2998 3011 3022", "structure_Å": "C1 0.00 0.00 0.87; H2 0.54 -0.84 1.32; C3 0.41 1.28 1.26; H4 1.20 1.39 2.02; C5 -0.09 2.48 0.68; H6 -1.69 2.35 0.75; C7 0.58 3.74 1.10; H8 0.66 3.92 2.18; Mo(s) 0.98 1.14 -1.03; Si(s) -1.63 -0.41 0.07; Si(s) -0.99 2.81 -1.11; Si(s) -3.05 1.48 0.05; Si(s) 0.16 5.12 -0.11; Si(s) 2.15 3.34 -0.02"}}, "run_times": ["a search for a fragment's poses with the learned potential PET-MAD (68 atoms): 354 s on 16 vCPUs (AMD EPYC).", "a search for a step's saddles with the learned potential PET-MAD (68 atoms): 519 s on 16 vCPUs (Intel Xeon).", "rev-vdW-DF2 search for a saddle and its ends in our DFT code, with the learned potential PET-MAD choosing the steps (68 atoms): 445 s on 16 vCPUs (AMD EPYC).", "rev-vdW-DF2 relaxation of a slab in our DFT code (60 atoms): 35 s on 16 vCPUs (Intel Xeon).", "rev-vdW-DF2 single point on a slab in our DFT code, with a search for lower electronic states, 3 runs (60 to 68 atoms): 17 to 310 s each on 16 vCPUs (AMD EPYC, Intel Xeon).", "r²SCAN+rVV10 single point on a slab in our DFT code, with a search for lower electronic states, 2 runs (60 to 68 atoms): 61 to 89 s each on 16 vCPUs (AMD EPYC).", "optB88-vdW single point on a slab in our DFT code, with a search for lower electronic states, 2 runs (60 to 68 atoms): 31 to 101 s each on 16 vCPUs (AMD EPYC, Intel Xeon).", "RPBE single point on a slab in our DFT code, with a search for lower electronic states, 2 runs (60 to 68 atoms): 34 to 39 s each on 16 vCPUs (AMD EPYC, Intel Xeon).", "searches for saddles and their ends with a learned potential, and not DFT (68 atoms): 23 s on one shared H100.", "rev-vdW-DF2 force constants of an adsorbate by finite differences in our DFT code, 2 runs (68 atoms): 217 to 258 s each on 16 vCPUs (AMD EPYC, Intel Xeon)."]}